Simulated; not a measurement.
{"formula": "CaMgAgIn", "space_group": "F-43m", "property": "optical response and colour of a metal", "method": {"name": "r²SCAN", "program": "dft", "known_error": "In our tests on 21 metals, its reflectance near 633 nm missed the measured one by 4 percentage points in the median, but by 19 to 28 in copper, TiN and AuAl₂, and in an earlier test by 38 in VN."}, "notes": ["The spectrum is that of independent particles, without local fields or spin–orbit coupling. The free electrons' damping isn't calculated, but taken as 0.1 eV. The transitions between bands are smeared by 0.1 eV, and their lifetimes, which would smooth peaks and dips, are left out.", "A reflectance is a flat surface's at normal incidence, and the colour is that of its mirror reflection in daylight. They and ε are means over polarisations. The film is free-standing and has that mean ε, and the sunlight is AM1.5G. The sphere is far smaller than the wavelength, and a value for a range is a mean over photon energy.", "r²SCAN puts the filled d bands of Ag too high, so any transitions from them begin too low, in a true metal by some tenths of an eV.", "The lowest plasmon is taken as the first energy at which ε₁ rises through zero with an ε₂ under 2, or under 5 if that zero is sharp. The strongest peak of energy loss can lie far higher. Over 8 eV ε₁ often grazes zero, so the plasmon can be many eV wide, and another zero could have counted. Its energy hasn't been tested against measurement."], "values": {"unscreened_plasma_energy_of_free_electrons_eV": 5.65, "lowest_plasmon_eV": 10.87, "interband_onset_eV": null, "reflectance_percent": {"450 nm": 56, "550 nm": 71, "633 nm": 70, "650 nm": 69}, "permittivity_at_633_nm": {"ε1": -13, "ε2": 16}, "interband_ε2": {"0.5 eV": 9.3, "0.75 eV": 43, "1 eV": 51, "1.25 eV": 35, "1.5 eV": 24, "2 eV": 15, "3 eV": 7.9, "5 eV": 3.6}, "plasmonic_quality_−ε1/ε2_at_633_nm": 0.82, "colour_CIELAB": {"L*": 87, "a*": -5, "b*": 10, "C*": 11}, "sunlight_absorbed_by_an_opaque_piece_percent": 29, "daylight_through_a_10_nm_film_percent": 32, "absorption_of_a_small_sphere_in_water_um2_per_um3": {"400 to 700 nm": 24, "700 to 1350 nm": 3.6}, "mean_interband_ε2_from_800_to_2500_nm": 36}, "structure": {"cell": {"a": 7.176}, "sites": [["Ca", "4a", 0, 0, 0], ["Mg", "4b", 0.5, 0.5, 0.5], ["Ag", "4c", 0.25, 0.25, 0.25], ["In", "4d", 0.75, 0.75, 0.75]], "relaxed_in": "r²SCAN", "starting_structure": "a calculated one from the Alexandria database"}, "ground_state": {"method": "r²SCAN", "program": "dft", "energy_above_hull_meV_per_atom": 88, "magnetic_order": "none"}, "notes_on_the_results": {"notes": ["With the transitions between bands, the lowest plasmon lies at 10.87 eV, where the mean ε₁ rises through zero and ε₂, with the free electrons' part, is 0.47.", "Up to 8 eV, the mean ε₂ of the transitions between bands has a local peak of 56 at 0.9 eV. It is already over 1 at 0.3 eV, the lowest energy that is looked at, so no onset is given. A clear window, in which it stays under 1 just above the plasmon, is looked for only where the plasmon lies under 5 eV.", "Between 0.5 and 5 eV, a small sphere of it in water absorbs with its most prominent peak at 3.44 eV, where its cross-section for each volume is 61 μm² per μm³ and ε is −3.4 + 6.1i. By 5 eV that cross-section has risen further, to 146. The sphere's plasmon needs ε₁ near −3.5 and a small ε₂."]}, "run_times": {"this_property": ["r²SCAN single point with independent-particle optics (4 atoms, 9×9×9 k-mesh, 59 bands, k·p interpolation between the k-points): 24 s on 4 vCPUs (AMD EPYC)."]}}